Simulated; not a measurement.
{"formula": "Mn3Al2Si3O12", "space_group": "Ia-3d", "property": "the thermal expansion, the Grüneisen parameter, and the volume and bulk modulus when warm", "method": {"name": "quasi-harmonic phonons, starting from the crystal as relaxed in r²SCAN+U (U = 1.7 eV on Mn)", "program": "The DFT code; the learned potential PET-OMat", "settings": {"functional": "PBEsol", "axes": false}, "run_in": "PBEsol", "by_quantity": ["bulk modulus: PBEsol, Reuss's bound at 300 K, on the crystal relaxed again in that", "Grüneisen parameter, linear thermal expansion: PBEsol, quasi-harmonic to first order, at 300 K, on the crystal relaxed again in that", "heat capacity: PBEsol, quasi-harmonic to first order, at constant pressure, with the electrons' part, if any, at 300 K, on the crystal relaxed again in that", "mean linear thermal expansion: PBEsol, quasi-harmonic to first order, on the crystal relaxed again in that"], "in_general": "Phonons at a few wavevectors are calculated with the crystal pulled and pushed, after relaxing it in the chosen functional. Grüneisen's relation gives the expansion, at the volume of 0 K. Further anharmonicity and magnetic disorder are left out. For 50 simple crystals at 300 K, PBEsol and r²SCAN were typically 5–10% off measurement, and one time in ten a quarter off (Adachi, 2009; Corruccini and Gniewek, 1961; others). The DFT code gives the forces and stresses. Our own scripts take the compliance and the phonons by finite differences, and sum over the modes. Learned potentials, on structures that they relaxed, usually guide the choice of wavevectors and swelling.", "caveats": ["Learned potentials only chose its wavevectors and screened its stability.", "Here the full approximation takes each frequency as a straight line in the strain. In our test on seven cubic crystals, a fifth to a third of its rise over the first-order value came from that simplification.", "This first-order formula was chosen here over the full quasi-harmonic one because it matched measured expansions better, and this crystal may have been among those compared."]}, "values": {"mean_linear_thermal_expansion_at_300_K_by_PBEsol_in_10⁻⁶/K": 9.4, "mean_linear_thermal_expansion_from_300_to_1000_K_by_PBEsol_in_10⁻⁶/K": 11.0, "mean_Grüneisen_parameter_at_300_K_by_PBEsol": 1.6, "thermal_pressure_coefficient_at_300_K_by_PBEsol_in_MPa/K": 4.65, "Reuss_bulk_modulus_at_300_K_by_PBEsol_in_GPa": "161.5 (and 169.9 at 0 K without vibrations)", "heat_capacity_at_constant_pressure_at_300_K_by_PBEsol_in_J/(K·mol_of_atoms)": 17.5, "volume_at_300_K_with_vibrations_by_PBEsol_in_Å³_per_atom": "9.88 (and 9.75 without them)", "mean_linear_thermal_expansion_at_300_K_in_the_full_quasi-harmonic_approximation_by_PBEsol_in_10⁻⁶/K": 10.0, "share_of_the_positive_part_of_the_expansion_at_300_K_that_modes_with_a_negative_Grüneisen_parameter_cancel_by_PBEsol_in_%": 0}, "structure": {"cell": {"a": 11.623}, "sites": [["Mn", "24c", 0.125, 0, 0.25], ["Al", "16a", 0, 0, 0], ["Si", "24d", 0.375, 0, 0.25], ["O", "96h", 0.0352, 0.0475, 0.6522]], "relaxed_in": "r²SCAN+U (U = 1.7 eV on Mn)", "starting_structure": "a measured one from the Crystallography Open Database"}, "notes_on_the_results": {"notes": ["Thermal expansion, quasi-harmonic to first order, in the DFT code with PBEsol, after relaxing the crystal again in that method, to 9.75 Å³ per atom. Its largest moment there is 4.21 μB, where r²SCAN+U gave 4.36. The phonons are frozen waves at one special wavevector, in a supercell of 160 atoms, with the crystal pulled and pushed by up to 0.8%. The wavevectors were chosen by the learned potential PET-OMat, which gives 8.8 × 10⁻⁶/K for the mean coefficient, on a structure that the potential relaxed and DFT didn't. In our tests on smaller cells such a set typically missed a denser one's mean coefficient by 1%, and one time in ten by 4%.", "At 300 K the mean linear coefficient is 9.4 × 10⁻⁶/K. The mean coefficient is 5.0 at 100 K, 7.9 at 200 K, 10.3 at 400 K, 10.7 at 500 K, 11.3 at 700 K, 11.6 at 1000 K and 11.7 at 1300 K, and averages 11.0 from 300 to 1000 K. The modes and the stiffness are kept as at 0 K, so a real crystal's coefficient usually rises further when hot.", "At 300 K the coefficient is the mean Grüneisen parameter, 1.60, times the heat capacity, 2.92 J/(K cm³), over three times the bulk modulus, 164.7 GPa by Reuss's bound, all at the volume that zero-point motion gives at 0 K. The first two multiply to the thermal pressure coefficient, by which the pressure rises at fixed volume: 4.65 MPa/K. The full quasi-harmonic approximation, which lets the crystal soften as it swells, gives 10.0 × 10⁻⁶/K, and in insulators tends to overshoot. Here the full approximation takes each frequency as a straight line in the strain. In our test on seven cubic crystals, a fifth to a third of its rise over the first-order value came from that simplification.", "The lowest third of the modes, at 182 cm⁻¹ on average and with 43% of their kinetic energy on Mn, have a Grüneisen parameter of 2.39, and add 6.3 × 10⁻⁶/K to the mean coefficient. For the middle third (388 cm⁻¹, 72% on O) those are 1.01 and 2.2, and for the highest (750 cm⁻¹, 69% on O) 0.84 and 0.9. In our test, a finer set of wavevectors typically moved such a parameter by under 0.1, but by up to 0.4, and a frequency by up to 6%. No mode at these wavevectors has a negative Grüneisen parameter.", "Zero-point motion changes the static crystal's volume by +0.84%, and warming to 300 K by a further +0.53%, which makes 9.88 Å³ per atom. That takes the bulk modulus from the static crystal's 169.9 GPa to 161.5. The heat capacity at 300 K is 17.3 J/(K·mol of atoms) at constant volume, and 17.5 at constant pressure.", "The calculated modes' frequencies follow, in cm⁻¹ at the volume of 0 K, with each one's Grüneisen parameter under an even pressure in brackets. At H: 2 × 85 (5.70), 2 × 87 (7.09), 2 × 88 (7.04), 2 × 96 (3.19), 2 × 96 (3.28), 2 × 96 (3.27), 2 × 116 (3.56), 2 × 116 (3.55), 2 × 117 (3.57), 2 × 117 (3.58), 2 × 118 (3.41), 2 × 119 (3.38), 2 × 142 (2.31), 2 × 142 (2.33), 2 × 148 (1.78), 2 × 149 (1.79), 2 × 150 (1.83), 2 × 181 (1.22), 4 × 183 (1.85), 2 × 183 (1.83), 2 × 202 (1.44), 2 × 202 (1.45), 2 × 202 (1.44), 2 × 230 (2.05), 4 × 230 (2.04), 2 × 234 (1.58), 2 × 244 (1.31), 4 × 245 (1.29), 4 × 247 (1.24), 2 × 248 (1.25), 2 × 257 (1.51), 4 × 261 (1.14), 2 × 266 (0.87), 2 × 266 (0.89), 2 × 267 (0.88), 2 × 287 (1.50), 2 × 287 (1.49), 2 × 288 (1.50), 2 × 288 (1.26), 2 × 289 (1.26), 6 × 314 (1.06), 4 × 333 (0.74), 2 × 336 (1.29), 4 × 337 (1.28), 4 × 363 (0.86), 2 × 364 (0.87), 2 × 365 (0.52), 2 × 386 (0.82), 4 × 387 (0.83), 4 × 396 (0.90), 2 × 403 (0.85), 2 × 404 (0.85), 2 × 404 (0.86), 2 × 425 (0.94), 2 × 429 (1.21), 2 × 429 (1.19), 2 × 430 (1.20), 2 × 436 (0.98), 2 × 436 (0.97), 2 × 437 (0.97), 2 × 456 (0.82), 4 × 457 (0.82), 2 × 481 (0.89), 2 × 490 (1.05), 2 × 491 (1.05), 4 × 494 (0.76), 2 × 495 (0.76), 6 × 504 (0.69), 4 × 555 (0.91), 2 × 566 (1.05), 4 × 566 (1.06), 2 × 574 (1.09), 2 × 574 (0.63), 2 × 575 (0.63), 2 × 575 (0.64), 4 × 610 (0.65), 2 × 610 (0.66), 4 × 818 (1.07), 4 × 830 (0.85), 2 × 831 (0.85), 2 × 844 (0.99), 2 × 845 (0.99), 2 × 851 (0.94), 2 × 851 (0.84), 2 × 851 (0.83), 2 × 852 (0.84), 2 × 852 (0.96), 2 × 852 (0.95), 2 × 866 (0.90), 2 × 866 (0.91), 2 × 867 (0.90), 2 × 885 (1.00), 2 × 922 (0.87), 4 × 923 (0.87), 2 × 943 (0.84), 6 × 979 (0.78).", "In DFT the crystal is stable at the wavevectors that were calculated, near the volume that zero-point motion gives it, and hasn't been tested elsewhere. It is stable throughout the zone in the learned potential PET-OMat, on a structure that the potential relaxed and DFT didn't. Left out are defects, melting and other changes of phase, and any anharmonicity beyond the modes' shift with strain. The spins keep their order at 0 K, so what its loss does to the volume, which makes Invar and other magnets shrink, is left out too."], "on_the_method": {"caveats": ["The wavevectors were chosen by the learned potential PET-OMat, which gives 8.8 × 10⁻⁶/K for the mean coefficient, on a structure that the potential relaxed and DFT didn't. In our tests on smaller cells such a set typically missed a denser one's mean coefficient by 1%, and one time in ten by 4%.", "For the middle third (388 cm⁻¹, 72% on O) those are 1.01 and 2.2, and for the highest (750 cm⁻¹, 69% on O) 0.84 and 0.9. In our test, a finer set of wavevectors typically moved such a parameter by under 0.1, but by up to 0.4, and a frequency by up to 6%."]}}, "run_times": {"this_calculation": ["PBEsol single point, 122 runs (spin-polarised): from 20 s (80 atoms, 3×3×3 k-mesh) to 5.5 min (160 atoms, 16 k-points) on 16 vCPUs, summing to 2.8 h.", "PBEsol relaxation (80 atoms, 3×3×3 k-mesh, spin-polarised, 7 steps): 66 s on 16 vCPUs (AMD EPYC).", "The learned potential PET-OMat, relaxation, and quasi-harmonic phonons in supercells (80-atom unit cell): 4.4 min on 16 vCPUs (AMD EPYC).", "Together these used 47 vCPU-hours."]}}